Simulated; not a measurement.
{"formula": "Li2Ca2P6O18·8H2O", "space_group": "P-1", "property": "relaxed structure and formation energy", "method": {"name": "r²SCAN", "program": "dft", "known_error": "On oxides and halides in our tests, it missed measured formation enthalpies by 0.07 eV per atom and volumes by 1% on average. Its competing phases and elements may have used any of our builds. Put on one zero, their energies agreed within 0.13 meV per atom in nine of ten, but about one magnetic run in fifty ended in another state."}, "notes": ["The hull is built from a list of measured and predicted phases of these elements, in the same method. Most of those were relaxed by a learned potential and then loosely by DFT, which in a few left the potential's cell as it was.", "The formation energy leaves out zero-point energy, which matters with so much hydrogen.", "A label such as Li1 counts that element's sites, in the structure's order.", "The formation energy is relative to bcc Li, fcc Ca, H₂ molecules, black P (measured enthalpies usually start from red P or else from white P, which lies higher) and O₂ molecules.", "Our list of phases has no other structure of this formula, so none was compared.", "The gap in r²SCAN is typically 20 to 30% too narrow, by our tests."], "values": {"formation_energy_eV_per_atom": -1.897, "energy_above_hull_meV_per_atom": 28, "cohesive_energy_eV_per_atom": 4.57, "band_gap_eV": 6.12, "gap_is_direct": false, "least_direct_gap_eV": 6.19, "density_g_per_cm3": 2.25, "volume_Å3_per_atom": 10.11, "magnetic_order": "none", "dimensions_of_bonding": 3, "is_polar": false, "nearest_neighbours_Å": {"H–O": 0.97, "P–O": 1.48, "Li–O": 2.04, "Ca–O": 2.33}, "neighbours": {"Li1 and Li2": "6 O at 2.04 to 2.25 Å [LiO₆ octahedron, uneven bonds, angles 83 to 97°]", "Ca": "7 O at 2.33 to 2.45 Å", "H1, H2, H7 and H8": "1 O at 0.98 Å, facing 1 O at 1.81 to 1.95 Å (O–H···O 150 to 174°)", "H3 and H6": "1 O at 0.98 to 0.99 Å, facing 1 O at 1.69 to 1.70 Å (O–H···O 170 to 171°)", "H4 and H5": "1 O at 0.97 Å, facing 1 O at 2.10 to 2.17 Å (O–H···O 168 to 174°)", "P1, P2 and P3": "4 O at 1.48 to 1.62 Å", "O1 and O4": "2 H at 0.97 to 0.98 Å (105° apart) and 1 Li at 2.22 to 2.25 Å", "O2, O3 and O7": "1 P at 1.49 Å, 1 Li at 2.04 to 2.13 Å and 1 Ca at 2.39 to 2.45 Å", "O5 and O13": "1 P at 1.48 to 1.49 Å and 1 Ca at 2.33 to 2.40 Å", "O6": "2 H at 0.98 and 0.99 Å (104° apart) and 1 Ca at 2.41 Å", "O8": "2 H at 0.98 Å (103° apart), 1 Li at 2.13 Å and 1 Ca at 2.42 Å", "O9, O10 and O12": "2 P at 1.60 to 1.62 Å (126 to 129° apart)", "O11": "1 P at 1.48 Å"}, "shortest_distances_of_other_pairs_Å": {"Li–Ca": 3.46}, "lowest_mixture_of_other_formulas": [{"formula": "Ca(H2PO4)2·H2O", "space_group": "P-1", "share_of_atoms": 0.692, "formation_energy_eV_per_atom": -1.912, "structure_is_from": "the Materials Project"}, {"formula": "LiH2PO4", "space_group": "Pna2_1", "share_of_atoms": 0.308, "formation_energy_eV_per_atom": -1.957, "structure_is_from": "the Materials Project"}], "energy_above_that_mixture_meV_per_atom": 28}, "structure": {"cell": {"a": 7.218, "b": 7.586, "c": 10.172, "alpha": 85.73, "beta": 74.38, "gamma": 78.58}, "sites": [["Li", "1a", 0, 0, 0], ["Li", "1g", 0, 0.5, 0.5], ["Ca", "2i", 0.172, 0.193, 0.2403], ["H", "2i", 0.068, 0.2607, 0.7907], ["H", "2i", 0.0876, 0.6347, 0.0905], ["H", "2i", 0.1529, 0.3439, 0.9778], ["H", "2i", 0.1749, 0.178, 0.5522], ["H", "2i", 0.2981, 0.2957, 0.5956], ["H", "2i", 0.3064, 0.8613, 0.0921], ["H", "2i", 0.3499, 0.3858, 0.988], ["H", "2i", 0.359, 0.9815, 0.9651], ["P", "2i", 0.2554, 0.8041, 0.4857], ["P", "2i", 0.334, 0.8014, 0.7483], ["P", "2i", 0.4097, 0.5475, 0.2687], ["O", "2i", 0.02, 0.2622, 0.8903], ["O", "2i", 0.0997, 0.7042, 0.5627], ["O", "2i", 0.1214, 0.8561, 0.8148], ["O", "2i", 0.1649, 0.2794, 0.6081], ["O", "2i", 0.2045, 0.9711, 0.4075], ["O", "2i", 0.2146, 0.3886, 0.0413], ["O", "2i", 0.2446, 0.4492, 0.3259], ["O", "2i", 0.2672, 0.9827, 0.0553], ["O", "2i", 0.3765, 0.8487, 0.5867], ["O", "2i", 0.3823, 0.5851, 0.7512], ["O", "2i", 0.4164, 0.6566, 0.1407], ["O", "2i", 0.429, 0.667, 0.388], ["O", "2i", 0.4788, 0.8733, 0.7987]], "relaxed_in": "r²SCAN", "before_relaxation": {"source": "a measured one from the Crystallography Open Database", "space_group": "P-1", "cell": {"a": 7.225, "b": 7.767, "c": 10.144, "alpha": 84.95, "beta": 74.83, "gamma": 77.24}, "sites": [["Li", "1a", 0, 0, 0], ["Li", "1g", 0, 0.5, 0.5], ["Ca", "2i", 0.1764, 0.1904, 0.2416], ["H", "2i", 0.071, 0.259, 0.807], ["H", "2i", 0.085, 0.678, 0.086], ["H", "2i", 0.161, 0.354, 0.993], ["H", "2i", 0.195, 0.203, 0.578], ["H", "2i", 0.289, 0.29, 0.596], ["H", "2i", 0.303, 0.885, 0.091], ["H", "2i", 0.334, 0.376, 0.994], ["H", "2i", 0.353, 0.968, 0.973], ["P", "2i", 0.244, 0.7967, 0.4797], ["P", "2i", 0.3292, 0.8034, 0.7406], ["P", "2i", 0.4067, 0.5397, 0.2728], ["O", "2i", 0.0178, 0.2539, 0.8918], ["O", "2i", 0.089, 0.7039, 0.5607], ["O", "2i", 0.1183, 0.8544, 0.8117], ["O", "2i", 0.1806, 0.2784, 0.613], ["O", "2i", 0.1929, 0.95, 0.3905], ["O", "2i", 0.2172, 0.3817, 0.0415], ["O", "2i", 0.2428, 0.4453, 0.326], ["O", "2i", 0.2759, 0.9797, 0.0564], ["O", "2i", 0.3593, 0.8511, 0.5795], ["O", "2i", 0.385, 0.5918, 0.7439], ["O", "2i", 0.4145, 0.6468, 0.1434], ["O", "2i", 0.4206, 0.655, 0.3918], ["O", "2i", 0.4743, 0.8766, 0.7866]]}}, "measured": ["The calculation began from the structure of COD 1007192 (Averbuch-Pouchot and Durif, Acta Crystallographica C 46, 968, 1990)."], "notes_on_the_results": {"notes": ["DFT reaches this structure both by itself and after a learned potential has taken the relaxation's first steps. No distortion of lower symmetry was looked for, except any that an order of spins or orbitals brings, so the crystal may be unstable against one.", "Through its 6 O, Li1 shares edges with 2 Ca, and corners with 2 P. Through its 6 O, Li2 shares edges with 2 Ca, and corners with 4 P. Through its 7 O, Ca shares edges with 2 Li, and corners with 5 P. Through their 4 O, P1 and P2 each share corners with 1 Li, 2 Ca and 2 P (P–O–P 126 to 129°). Through its 4 O, P3 shares corners with 1 Li, 1 Ca and 2 P (P–O–P 127 to 129°).", "The relaxed crystal is itself among the listed phases, one from the Materials Project, and the Materials Project or the COD lists a sample in its space group.", "No moments survive from a start with parallel spins.", "The band gap is indirect, from the zone-boundary point k = (0, 0.5, 0) to Γ. The least direct gap lies at Γ. Here k is in the reciprocal axes of the conventional cell."]}, "run_times": {"relaxation_and_ground_state": ["The learned potential PET-MAD, first guess at the structure, which DFT may not use (52 atoms): 29 s on 4 vCPUs (Intel Xeon).", "r²SCAN single point, 3 runs (52 atoms): from 13 s (18 k-points, spin-polarised) to 18 s (75 k-points) on 16 vCPUs (AMD EPYC), summing to 45 s.", "r²SCAN relaxation, 2 runs (52 atoms): 27 s (18 k-points, 10 steps) and 28 s (12 k-points, 16 steps) on 16 vCPUs (AMD EPYC).", "r²SCAN single point with band energies, 2 runs (52 atoms, 18 k-points): 16 s (bands at 14 k-points) and 31 s (bands at 107 k-points) on 16 vCPUs (AMD EPYC).", "Together these used 41 vCPU-minutes."]}}